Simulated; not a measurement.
{"formula": "VPO4", "space_group": "Cmcm", "property": "effective masses", "method": {"name": "r²SCAN+U without spin–orbit coupling or phonons, as the bare bands' conductivity masses, averaged over each edge's carriers at 300 K", "program": "The DFT code and BoltzTraP2 26.3.1"}, "notes": ["A carrier's mass is the harmonic mean over directions.", "The distance to the next band is the least at one k-point, among the states within 0.1 eV of the edge.", "The moments are held in their order, which a real crystal may have lost at 300 K. Another order, even of nearly the same energy, can halve or double a heavy mass.", "These masses can depend strongly on the U, and with the same U two codes differed by a quarter in one of our tests. Real carriers in such a crystal may hop as small polarons, which are left out.", "The remaining notes are on the crystal's structure and ground state.", "In our tests on oxides, the gap in r²SCAN with a U missed measured ones by 0.5 eV on average, and was about as often too wide as too narrow.", "r²SCAN+U can choose the wrong magnetic order, or give one to a crystal that really has none."], "caution": "Some of these results are doubtful; see the notes after them.", "values": {"electron_mass_mₑ": 4.1, "electron_masses_by_direction_mₑ": {"along b": 2.8, "along c": 4.2, "along a": 7.3}, "electron_density_of_states_mass_mₑ": 3.7, "effective_density_of_conduction_states_at_300_K_per_cm3": 1.8e+20, "distance_to_the_next_conduction_band_of_its_spin_eV": 0.19, "hole_mass_mₑ": 7.5, "hole_masses_by_direction_mₑ": {"along b": 6.7, "along c": 7.0, "along a": 9.2}, "hole_density_of_states_mass_mₑ": 9.7, "effective_density_of_valence_states_at_300_K_per_cm3": 7.6e+20, "distance_to_the_next_valence_band_of_its_spin_eV": 0.0}, "structure": {"cell": {"a": 5.25, "b": 7.81, "c": 6.294}, "sites": [["V", "4a", 0, 0, 0], ["P", "4c", 0, 0.3505, 0.25], ["O", "8f", 0, 0.2439, 0.0482], ["O", "8g", 0.2432, 0.4659, 0.25]], "relaxed_in": "r²SCAN+U (U = 1 eV on V)", "starting_structure": "a measured one from the Crystallography Open Database"}, "ground_state": {"method": "r²SCAN+U", "program": "dft", "energy_above_hull_meV_per_atom": 0, "magnetic_order": "antiferromagnetic"}, "notes_on_the_results": {"notes": ["The gap of these bands, 1.50 eV, is well under HSE06's, 3.18, but HSE06 can overstate the gaps of such compounds, so either may be the nearer.", "The magnetic cell is twice as large as the crystal's primitive cell. That folds the bands, so the next band can be the same one, brought from another wavevector."], "on_the_method": {"known_error": "We have no test on magnets or on bands as narrow as its electrons' and holes', whose masses depend strongly on the functional and the U, and whose real carriers often hop as small polarons."}}, "run_times": {"this_property": ["r²SCAN+U single point with band energies, 6 runs (24 atoms, 144 k-points, spin-polarised): from 15 s (bands at 2 k-points) to 72 s (bands at 320 k-points) on 16 vCPUs, summing to 5.1 min.", "BoltzTraP2, band interpolation and Boltzmann transport (24 atoms, 12 bands, 386 irreducible k-points): 6 s on 4 vCPUs (Intel Xeon).", "Together these used 82 vCPU-minutes."]}}